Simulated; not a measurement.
{"formula": "MgPd2Cu", "space_group": "I4/mmm", "property": "relaxed structure and formation energy", "method": {"name": "r²SCAN", "program": "dft", "known_error": "On alloys and other crystals with few anions or none in our tests, it missed measured formation enthalpies by 0.05 eV per atom and volumes by 1.5% on average. Its competing phases and elements may have used any of our builds. Put on one zero, their energies agreed within 0.13 meV per atom in nine of ten, but about one magnetic run in fifty ended in another state."}, "notes": ["A learned potential took the relaxation's first steps, and DFT finished it. No distortion of lower symmetry was looked for, except any that an order of spins or orbitals brings, so the crystal may be unstable against one.", "The hull is built from a list of measured and predicted phases of these elements, in the same method. Most of those were relaxed by a learned potential and then loosely by DFT, which in a few left the potential's cell as it was.", "In our tests the cohesive energies of 22 transition metals missed by 0.4 eV per atom on average, and a compound carries its elements' errors in proportion.", "The states at the Fermi level are averaged over about 0.1 eV.", "A label such as Pd1 counts that element's sites, in the structure's order.", "The formation energy is relative to hcp Mg, fcc Pd (ferromagnetic in r²SCAN, unlike the real metal; the moments lower that metal by about 10 meV per Pd atom) and fcc Cu."], "caution": "Some of these results are doubtful; see the notes after them.", "values": {"formation_energy_eV_per_atom": -0.479, "energy_above_hull_meV_per_atom": 0, "cohesive_energy_eV_per_atom": 3.93, "band_gap_eV": 0.0, "states_at_fermi_level_per_eV_per_atom": 0.22, "unenhanced_sommerfeld_coefficient_mJ_per_K2_per_mol_of_atoms": 0.52, "density_g_per_cm3": 8.8, "volume_Å3_per_atom": 14.19, "magnetic_order": "none", "dimensions_of_bonding": 3, "is_polar": false, "nearest_neighbours_Å": {"Mg–Pd": 2.62, "Pd–Cu": 2.63}, "neighbours": {"Mg": "8 Pd (4 at 2.62 and 4 at 2.66 Å) and 5 Cu (4 at 3.03 and 1 at 3.08 Å)", "Pd1": "4 Cu at 2.63 Å, 4 Mg at 2.66 Å and 6 Pd (4 at 3.03 and 2 at 3.08 Å)", "Pd2": "4 Mg at 2.62 Å, 4 Cu at 2.66 Å and 6 Pd (4 at 3.03 and 2 at 3.08 Å)", "Cu": "8 Pd (4 at 2.63 and 4 at 2.66 Å), 1 Cu at 3.03 Å and 5 Mg (4 at 3.03 and 1 at 3.08 Å)"}, "shortest_distances_of_other_pairs_Å": {"Mg–Mg": 3.15}, "lowest_mixture_of_other_formulas": [{"formula": "Mg2Pd3Cu", "space_group": "P-3m1", "share_of_atoms": 0.5, "formation_energy_eV_per_atom": -0.56, "structure_is_from": "Alexandria"}, {"formula": "MgPd3Cu2", "space_group": "P-3m1", "share_of_atoms": 0.5, "formation_energy_eV_per_atom": -0.376, "structure_is_from": "OQMD"}], "energy_above_that_mixture_meV_per_atom": -11}, "structure": {"cell": {"a": 4.29, "c": 12.338}, "sites": [["Mg", "4e", 0, 0, 0.1275], ["Pd", "4c", 0, 0.5, 0], ["Pd", "4d", 0, 0.5, 0.25], ["Cu", "4e", 0, 0, 0.3771]], "relaxed_in": "r²SCAN", "before_relaxation": {"source": "a calculated one, made by putting other elements into a structure from the Materials Project or the Crystallography Open Database and relaxing it with the learned potential PET-OMat", "space_group": "I4/mmm", "cell": {"a": 4.323, "c": 12.513}, "sites": [["Mg", "4e", 0, 0, 0.1277], ["Pd", "4c", 0, 0.5, 0], ["Pd", "4d", 0, 0.5, 0.25], ["Cu", "4e", 0, 0, 0.3774]]}}, "notes_on_the_results": {"notes": ["Another structure of this formula, one built by analogy with a form of MgPd₂Au, in space group Fm-3m, lies 2 meV per atom above the crystal, which counts as a tie, and has nearly the same volume.", "No lower state came from starting with parallel spins.", "Its electrons could fill whole bands, but these overlap the next by at least 1.45 eV."]}, "run_times": {"relaxation_and_ground_state": ["r²SCAN single point, 5 runs (8 atoms): from 4 s (256 k-points, light settings) to 13 s (256 k-points, spin-polarised, light settings) on 4 vCPUs, summing to 39 s.", "r²SCAN relaxation (8 atoms, 400 k-points, 5 steps): 9 s on 4 vCPUs (Intel Xeon 6975P-C).", "r²SCAN single point with band energies (8 atoms, 400 k-points, bands at 184 k-points): 30 s on 4 vCPUs (Intel Xeon Platinum 8488C).", "Together these used 5.2 vCPU-minutes."]}}